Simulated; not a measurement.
{"formula": "Sc2NiPdGa4", "space_group": "Amm2", "property": "relaxed structure and formation energy", "method": {"name": "r²SCAN", "program": "dft", "known_error": "On alloys and other crystals with few anions or none in our tests, it missed measured formation enthalpies by 0.05 eV per atom and volumes by 1.5% on average. Its competing phases and elements may have used any of our builds. Put on one zero, their energies agreed within 0.13 meV per atom in nine of ten, but about one magnetic run in fifty ended in another state."}, "notes": ["A learned potential took the relaxation's first steps, and DFT finished it. No distortion of lower symmetry was looked for, except any that an order of spins or orbitals brings, so the crystal may be unstable against one.", "The hull is built from a list of measured and predicted phases of these elements, in the same method. Most of those were relaxed by a learned potential and then loosely by DFT, which in a few left the potential's cell as it was.", "In our tests the cohesive energies of 22 transition metals missed by 0.4 eV per atom on average, and a compound carries its elements' errors in proportion.", "The states at the Fermi level are averaged over about 0.1 eV.", "A label such as Sc1 counts that element's sites, in the structure's order.", "Our list of phases has no other structure of this formula, so none was compared."], "structure": {"cell": {"a": 6.448, "b": 4.134, "c": 9.65}, "sites": [["Sc", "2a", 0, 0, 0], ["Sc", "2b", 0.5, 0, 0.1591], ["Ni", "2a", 0, 0, 0.282], ["Pd", "2b", 0.5, 0, 0.8739], ["Ga", "4c", 0.193, 0, 0.71], ["Ga", "4c", 0.291, 0, 0.4446]], "relaxed_in": "r²SCAN", "before_relaxation": {"source": "a calculated one from the Open Quantum Materials Database", "space_group": "Amm2", "cell": {"a": 6.533, "b": 4.154, "c": 9.732}, "sites": [["Sc", "2a", 0, 0, 0], ["Sc", "2b", 0.5, 0, 0.1562], ["Ni", "2a", 0, 0, 0.2813], ["Pd", "2b", 0.5, 0, 0.8717], ["Ga", "4c", 0.1938, 0, 0.7091], ["Ga", "4c", 0.2904, 0, 0.4431]]}}, "values": {"formation_energy_eV_per_atom": -0.729, "energy_above_hull_meV_per_atom": 11, "cohesive_energy_eV_per_atom": 4.25, "band_gap_eV": 0.0, "states_at_fermi_level_per_eV_per_atom": 0.39, "unenhanced_sommerfeld_coefficient_mJ_per_K2_per_mol_of_atoms": 0.91, "density_g_per_cm3": 6.89, "volume_Å3_per_atom": 16.08, "magnetic_order": "none", "dimensions_of_bonding": 3, "is_polar": true, "nearest_neighbours_Å": {"Ni–Ga": 2.45, "Ga–Ga": 2.49, "Pd–Ga": 2.53, "Sc–Ni": 2.72, "Sc–Pd": 2.75}, "neighbours": {"Sc1": "3 Ni (1 at 2.72 and 2 at 2.95 Å), 10 Ga (4 at 2.84, 2 at 3.06 and 4 at 3.15 Å), 2 Pd at 3.45 Å and 2 Sc at 3.57 Å", "Sc2": "3 Pd (1 at 2.75 and 2 at 2.93 Å), 10 Ga (4 at 2.90, 2 at 3.07 and 4 at 3.22 Å), 2 Ni at 3.44 Å and 2 Sc at 3.57 Å", "Ni": "6 Ga (2 at 2.45 and 4 at 2.51 Å) and 3 Sc (1 at 2.72 and 2 at 2.95 Å)", "Pd": "6 Ga (2 at 2.53 and 4 at 2.56 Å) and 3 Sc (1 at 2.75 and 2 at 2.93 Å)", "Ga1": "2 Ga at 2.49 and 2.64 Å, 2 Ni at 2.51 Å, 1 Pd at 2.53 Å and 5 Sc (2 at 2.90, 1 at 3.06 and 2 at 3.15 Å) [2 more Ga at 3.13 Å]", "Ga2": "1 Ni at 2.45 Å, 2 Pd at 2.56 Å, 2 Ga at 2.64 and 2.70 Å and 5 Sc (2 at 2.84, 1 at 3.07 and 2 at 3.22 Å) [2 more Ga at 3.13 Å]"}, "shortest_distances_of_other_pairs_Å": {"Ni–Pd": 3.93}, "lowest_mixture_of_other_formulas": [{"formula": "ScNiGa2", "space_group": "Cmcm", "share_of_atoms": 0.5, "formation_energy_eV_per_atom": -0.686, "structure_is_from": "the Materials Project"}, {"formula": "ScPdGa2", "space_group": "Cmcm", "share_of_atoms": 0.5, "formation_energy_eV_per_atom": -0.793, "structure_is_by_analogy": true}], "energy_above_that_mixture_meV_per_atom": 11}, "notes_on_the_results": {"notes": ["The formation energy is relative to hcp Sc (ferromagnetic in r²SCAN, unlike the real metal; the moments lower that metal by about 40 meV per Sc atom), ferromagnetic fcc Ni, fcc Pd (ferromagnetic in r²SCAN, unlike the real metal; the moments lower that metal by about 10 meV per Pd atom) and α-Ga.", "No lower state came from starting with parallel or opposed spins."]}, "run_times": {"relaxation_and_ground_state": ["The learned potential PET-OMat, first guess at the structure, which DFT may not use (8 atoms): 8 s on 4 vCPUs (Intel Xeon).", "r²SCAN single point, 8 runs (8 atoms): from 6 s (240 k-points, light settings) to 23 s (240 k-points, spin-polarised, light settings) on 4 vCPUs (AMD EPYC), summing to 2.1 min.", "r²SCAN single point, 4 runs (16 atoms, spin-polarised, light settings): from 18 s to 20 s (both of those: 144 k-points) on 16 vCPUs (AMD EPYC), summing to 74 s.", "r²SCAN relaxation (8 atoms, 288 k-points, 6 steps): 15 s on 16 vCPUs (AMD EPYC).", "r²SCAN single point with band energies (8 atoms, 320 k-points, bands at 301 k-points): 15 s on 16 vCPUs (AMD EPYC).", "Together these used 37 vCPU-minutes."]}}